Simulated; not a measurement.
{"formula": "Mg5In4", "space_group": "I4/mmm", "property": "orbital make-up of the electronic states", "method": {"name": "r²SCAN, with Löwdin's projections of the states", "program": "our DFT code", "known_error": "In our tests on 61 crystals, our DFT code and VASP agreed within 0.05 eV on a centre and 1 point on a share nine times in ten, but another choice of orbitals often changes a share by 10 to 60% of itself, and typically moves a centre by 0.1 eV, or by 0.3 for an early metal's d and 0.7 for a metal's p."}, "notes": ["Our DFT code projects the states on free atoms' orbitals, made orthogonal by Löwdin's method, and our own script averages over energy, so counts and shares are approximate.", "A shell's centre is the mean energy of the middle 80% of its filled states, over all its element's atoms, and its marks are the means around their 10% and 90% points. Its count includes its share of the bonds, so a formally empty shell has one too.", "Energies are from the Fermi level, and states are counted down to −17 eV. A shell may have gaps between its marks, so its centre is a mean and needn't be a level. Weight in a distant band can pull a mark far out, and the centre too.", "Densities of states are of both spins, and are converged to about 5%, except beside narrow peaks and in dips. Those at the Fermi level are averaged over about 0.1 eV, so beside a steep edge they take in its tail.", "The rest of the states lies in shells that aren't named, such as most elements' outer s, or in no orbital, as between the atoms. Most metals' empty p shells aren't projected on, so their neighbours' counts and shares take in part of that weight.", "These states are calculated without spin–orbit coupling, which would split In 5p."], "values": {"filled_shells": {"In 5s": {"electrons_per_atom": 1.5, "centre_eV": -5.27, "lower_mark_eV": -8.3, "upper_mark_eV": -1.2}, "In 5p": {"electrons_per_atom": 2.7, "centre_eV": -3.07, "lower_mark_eV": -6.7, "upper_mark_eV": -0.6}}, "states_at_the_fermi_level_per_eV_per_atom": 0.41, "mean_states_per_eV_per_atom_in_ranges_from_the_fermi_level": {"−1.5 to 0 eV": 0.38, "−0.3 to 0 eV": 0.4, "0 to 0.3 eV": 0.39, "0 to 1.5 eV": 0.4}, "shares_at_the_fermi_level_percent": {"In 5p": 50, "In 5s": 13, "the rest": 37}, "states_at_the_fermi_level_per_eV_per_atom_of_its_element": {"In 5s": 0.12, "In 5p": 0.46}}, "structure": {"cell": {"a": 9.682, "c": 4.431}, "sites": [["Mg", "2a", 0, 0, 0], ["Mg", "8i", 0.3322, 0, 0], ["In", "8h", 0.3328, 0.3328, 0]], "relaxed_in": "r²SCAN", "starting_structure": "a calculated one from the Alexandria database"}, "ground_state": {"method": "r²SCAN", "program": "our DFT code", "energy_above_hull_meV_per_atom": 41, "magnetic_order": "none"}, "notes_on_the_results": {"notes": ["Within 1.5 eV of the Fermi level the density of states, per eV and atom and averaged over about 0.1 eV, is highest (0.45) at +1.40 eV. Within 1.5 eV of the Fermi level it is lowest (0.34) at −0.80 eV."]}, "run_times": {"this_property": ["Our DFT code, r²SCAN single point with density of states (9 atoms, 9×9×9 k-mesh, 16×16×16 k-mesh for the density of states): 23 s on 16 vCPUs (AMD EPYC)."]}}